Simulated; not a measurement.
{"formula": "CsMgH3", "space_group": "Pmmn", "property": "orbital make-up of the electronic states", "method": {"name": "r²SCAN, with Löwdin's projections of the states", "program": "our DFT code", "known_error": "In our tests on 61 crystals, our DFT code and VASP agreed within 0.05 eV on a centre and 1 point on a share nine times in ten, but another choice of orbitals often changes a share by 10 to 60% of itself, and typically moves a centre by 0.1 eV, or by 0.3 for an early metal's d and 0.7 for a metal's p."}, "notes": ["Our DFT code projects the states on free atoms' orbitals, made orthogonal by Löwdin's method, and our own script averages over energy, so counts and shares are approximate.", "A shell's centre is the mean energy of the middle 80% of its filled states, over all its element's atoms, and its marks are the means around their 10% and 90% points. Its count includes its share of the bonds, so a formally empty shell has one too.", "Energies are from the valence-band top, and states are counted down to −12 eV, or −17 for Cs 5p. A shell may have gaps between its marks, so its centre is a mean and needn't be a level. Weight in a distant band can pull a mark far out, and the centre too.", "The shares of the highest filled and the lowest empty state are means over any states that are degenerate with them. Those within 0.3 eV can differ, since a flatter band nearby can outweigh that state.", "The empty d shell of Cs isn't projected on, so the other atoms' shares take in part of that weight.", "These states are calculated without spin–orbit coupling, which would split Cs 5p.", "The remaining notes are on the crystal's structure and ground state.", "The gap in r²SCAN is typically 20 to 30% too narrow, by our tests."], "caution": "Some of these results are doubtful; see the notes after them.", "values": {"filled_shells": {"Cs 5p": {"electrons_per_atom": 6.0, "centre_eV": -7.86, "lower_mark_eV": -8.3, "upper_mark_eV": -7.4}, "H 1s": {"electrons_per_atom": 1.7, "centre_eV": -1.69, "lower_mark_eV": -4.0, "upper_mark_eV": -0.4}}, "shares_within_0.3_eV_of_the_valence_band_top_percent": {"H 1s": 95, "the rest": 5}, "shares_within_0.3_eV_of_the_conduction_band_bottom_percent": {"H 1s": 3, "the rest": 97}, "shares_of_the_highest_filled_state_percent": {"H 1s": 96, "the rest": 4}, "shares_of_the_lowest_empty_state_percent": {"the rest": 100}}, "structure": {"origin_choice": 2, "cell": {"a": 6.112, "b": 9.944, "c": 8.55}, "sites": [["Cs", "2a", 0.25, 0.25, 0.1802], ["Cs", "4e", 0.25, 0.0261, 0.662], ["Mg", "2b", 0.25, 0.75, 0.3629], ["Mg", "4e", 0.25, 0.6103, 0.0723], ["H", "2b", 0.25, 0.75, 0.9053], ["H", "4c", 0, 0, 0], ["H", "4e", 0.25, 0.5522, 0.2915], ["H", "4f", 0.5161, 0.25, 0.4971], ["H", "4f", 0.5497, 0.25, 0.8342]], "relaxed_in": "r²SCAN", "starting_structure": "a measured one, of the deuterated compound, from the Crystallography Open Database"}, "ground_state": {"method": "r²SCAN", "program": "our DFT code", "energy_above_hull_meV_per_atom": 0, "magnetic_order": "none"}, "notes_on_the_results": {"notes": ["The highest energy at which Cs 5p holds most of the states is −7.51 eV, and the next band begins 2.05 eV above that.", "The rest of the states lies in shells that aren't named, such as most elements' outer s, or in no orbital, as between the atoms. At the conduction-band bottom it is so large that the named shells are a poor description. Most metals' empty p shells aren't projected on, so their neighbours' counts and shares take in part of that weight."]}, "run_times": {"this_property": ["Our DFT code, r²SCAN single point with density of states (30 atoms, 36 k-points, 378-point k-mesh for the density of states): 31 s on 16 vCPUs (AMD EPYC)."]}}